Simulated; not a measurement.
{"formula": "Ba2ZnHfTe5", "space_group": "Cmc2_1", "property": "spin–orbit splittings at the band edges", "method": {"name": "r²SCAN with spin–orbit coupling", "program": "dft", "known_error": "In our tests on 11 semiconductors with no atom heavier than tellurium, r²SCAN's split-off energies were typically 5% under the measured ones (in Carrier and Wei, arXiv:cond-mat/0403409), while its gaps are usually too narrow, and its spin splittings have had only one test against measurement (Sakano et al., arXiv:1205.3005)."}, "notes": ["The bands, and so the gap, were made self-consistent with spin–orbit coupling, with no atom moved.", "Coordinates of k are in the reciprocal axes of the conventional cell.", "The remaining notes are on the crystal's structure and ground state.", "The ground state's band edges weren't searched for again with spin–orbit coupling, so its gap with that may be too wide. The ground state's two gaps alone don't show whether spin–orbit coupling has inverted the bands.", "With spin–orbit coupling a gap in r²SCAN+rVV10 is usually too narrow, unless the bands are inverted, so it needn't be nearer the real one than the gap without."], "caution": "Some of these results are doubtful; see the notes after them.", "structure": {"cell": {"a": 4.392, "b": 19.973, "c": 13.856}, "sites": [["Ba", "4a", 0, 0.1148, 0], ["Ba", "4a", 0, 0.1264, 0.3775], ["Zn", "4a", 0, 0.439, 0.2494], ["Hf", "4a", 0, 0.206, 0.6738], ["Te", "4a", 0, 0.0601, 0.6423], ["Te", "4a", 0, 0.2882, 0.0351], ["Te", "4a", 0, 0.3036, 0.3179], ["Te", "4a", 0, 0.348, 0.6858], ["Te", "4a", 0, 0.4998, 0.4125]], "relaxed_in": "r²SCAN+rVV10", "starting_structure": "a calculated one from the Alexandria database"}, "values": {"r²SCAN_gap_without_the_coupling_eV": 0.48, "r²SCAN_gap_with_the_coupling_eV": 0.25, "valence_top_at": "near k = (0.01, 0, 0)", "conduction_bottom_at": "zone-boundary point k = (0, 1, 0)", "valence_spin_splitting_meV": 7, "valence_spin_splitting_coefficient_α_eV_Å": 0.36, "conduction_spin_splitting_meV": 0, "conduction_spin_splitting_coefficient_α_eV_Å": 0.15}, "ground_state": {"method": "r²SCAN+rVV10", "program": "dft", "energy_above_hull_meV_per_atom": 29, "magnetic_order": "none"}, "notes_on_the_results": {"notes": ["In so narrow a gap the coupling may have inverted the bands, which this calculation doesn't check.", "r²SCAN's gap with the coupling, 0.25 eV, is well under HSE06's with spin–orbit coupling, 0.52, which can make the spin splittings many times too large.", "Without the coupling, the valence edge at Γ has three levels within 87 meV. With it, the second pair of levels there lies 52 meV lower than the first, and the third 521 meV lower. The closest fit to one threefold level has a split-off energy of 490 meV. That doesn't count as a value, since without the coupling another level lies 462 meV lower, and the coupling here may be strong enough to mingle the two.", "Without the coupling, the conduction edge isn't a threefold level that lies clear of the other bands, so it gets no split-off energy.", "Spins at the valence edge: the band's two branches lie 7.0 meV apart. The edge lies 0.010 Å⁻¹ from Γ, where time reversal makes them meet, and 1.8 meV higher than the band there. Near Γ they part by 2αk, with a linear coefficient α of 0.36 eV Å along [1 0 0], 0.08 along [0 1 0], and next to nothing at right angles to both. The spins keep mostly to one axis, along [0 1 0]. Their component along it makes up 98% of their squared length, with each direction of k weighted by its splitting squared. Rashba's pattern makes up 35% of the spins' squared length, with the same weights.", "Spins at the conduction edge: the band's two branches lie within 1 meV of each other. Near the zone-boundary point k = (0, 1, 0) they part by 2αk, with a linear coefficient α of 0.15 eV Å along [1 0 0] and next to nothing across it. The spins keep mostly to one axis, along [0 1 0]. Their component along it makes up 100% of their squared length, with each direction of k weighted by its splitting squared. Rashba's pattern makes up 44% of the spins' squared length, with the same weights.", "The remaining notes are on the crystal's structure and ground state.", "In r²SCAN+rVV10, a gap as narrow as this crystal's is often half the real one, or less."]}, "run_times": {"this_property": ["r²SCAN single point, 2 runs (18 atoms): 29 s (20 k-points) and 72 s (80 k-points) on 4 vCPUs (AMD EPYC).", "r²SCAN single point with band energies, 2 runs (18 atoms, 80 k-points): 27 s (bands at 17 k-points) and 48 s (bands at 66 k-points) on 16 vCPUs (AMD EPYC).", "r²SCAN+SOC single point with band energies (18 atoms, 24 k-points, with a search for the band edges over many further k-points): 3.0 min on 16 vCPUs (AMD EPYC).", "Together these used 76 vCPU-minutes."]}}